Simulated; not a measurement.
{"formula": "Tl2Mn2Cl7", "space_group": "C2/m", "property": "effective masses", "method": {"name": "r²SCAN+U+rVV10 without spin–orbit coupling or phonons, as the bare bands' conductivity masses, averaged over each edge's carriers at 300 K", "program": "The DFT code and BoltzTraP2 26.3.1"}, "notes": ["A carrier's mass is the harmonic mean over directions.", "The distance to the next band is the least at one k-point, among the states within 0.1 eV of the edge.", "The masses are averaged over magnetic domains.", "The moments are held in their order, which a real crystal may have lost at 300 K. Another order, even of nearly the same energy, can halve or double a heavy mass.", "These masses can depend strongly on the U, and with the same U two codes differed by a quarter in one of our tests. Real carriers in such a crystal may hop as small polarons, which are left out.", "The remaining notes are on the crystal's structure and ground state.", "In our tests on five chlorides and bromides, the gap in r²SCAN with a U was up to 1.5 eV too narrow.", "r²SCAN+U+rVV10 can choose the wrong magnetic order, or give one to a crystal that really has none."], "caution": "Some of these results are doubtful; see the notes after them.", "structure": {"cell": {"a": 14.967, "b": 5.16, "c": 7.592, "beta": 109.3}, "sites": [["Tl", "4i", 0.4061, 0, 0.1137], ["Mn", "4i", 0.1608, 0, 0.4942], ["Cl", "2c", 0, 0, 0.5], ["Cl", "4i", 0.1007, 0, 0.1719], ["Cl", "4i", 0.2083, 0, 0.8225], ["Cl", "4i", 0.3277, 0, 0.501]], "relaxed_in": "r²SCAN+U+rVV10 (U = 1.7 eV on Mn)", "starting_structure": "a calculated one from the Alexandria database"}, "values": {"electron_mass_mₑ": 9.2, "electron_masses_by_direction_mₑ": {"at 7° from a": 4.7, "at 7° from the normal to the ab plane": 12, "along b": 34}, "electron_density_of_states_mass_mₑ": 10, "effective_density_of_conduction_states_at_300_K_per_cm3": 8.3e+20, "distance_to_the_next_conduction_band_of_its_spin_eV": 2.89, "hole_mass_mₑ": 1.7, "hole_masses_by_direction_mₑ": {"at 5° from c": 0.9, "along b": 2.0, "at 5° from the normal to the bc plane": 5.0}, "hole_density_of_states_mass_mₑ": 1.7, "effective_density_of_valence_states_at_300_K_per_cm3": 5.6e+19, "distance_to_the_next_valence_band_of_its_spin_eV": 0.58}, "ground_state": {"method": "r²SCAN+U+rVV10", "program": "dft", "energy_above_hull_meV_per_atom": 66, "magnetic_order": "antiferromagnetic"}, "notes_on_the_results": {"notes": ["The gap of these bands, 0.39 eV, is well under HSE06's, 0.71, but HSE06 can overstate the gaps of such compounds, so either may be the nearer.", "The real crystal may be a metal, without these band edges.", "The magnetic cell is twice as large as the crystal's primitive cell. That folds the bands, so the next band can be the same one, brought from another wavevector."], "on_the_method": {"known_error": "We have no test on magnets or on bands as narrow as its electrons', whose masses depend strongly on the functional and the U, and whose real carriers often hop as small polarons."}}, "run_times": {"this_property": ["r²SCAN+U+rVV10 single point with band energies, 6 runs (22 atoms, 192 k-points, spin-polarised): from 81 s (bands at 1 k-point) to 2.5 min (bands at 292 k-points) on 16 vCPUs, summing to 11 min.", "BoltzTraP2, band interpolation and Boltzmann transport (22 atoms, 4 bands, 417 irreducible k-points): 5 s on 4 vCPUs (AMD EPYC).", "Together these used 2.9 vCPU-hours."]}}